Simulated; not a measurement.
{"formula": "AgBiPdS3", "space_group": "P2_12_12_1", "property": "band gap under pressure", "method": {"name": "r²SCAN, from cells of slightly less and more volume with the shape and atoms relaxed, at 0 K", "program": "dft", "known_error": "In our tests of r²SCAN on nine mostly stiff crystals without moments, the gap's dE/d ln V was on average 1.0 eV from the measured one and its dE/dP 7 meV per GPa, though a soft crystal's error per GPa can be many times that."}, "notes": ["The slopes leave out spin–orbit coupling, which can change them.", "The remaining notes are on the crystal's structure and ground state.", "r²SCAN puts Cu's and Ag's filled d levels too high, so such a compound's gap is typically 0.6 to 1.1 eV too narrow, and can close."], "caution": "The crystal's structure or ground state is in some doubt; see the notes after the results.", "structure": {"cell": {"a": 4.748, "b": 8.085, "c": 13.788}, "sites": [["Ag", "4a", 0.0416, 0.1647, 0.441], ["Bi", "4a", 0.0518, 0.1586, 0.1237], ["Pd", "4a", 0.0114, 0.6017, 0.7452], ["S", "4a", 0.1827, 0.1114, 0.9138], ["S", "4a", 0.2346, 0.3475, 0.7131], ["S", "4a", 0.1868, 0.5794, 0.9023]], "relaxed_in": "r²SCAN", "starting_structure": "a calculated one from the Open Quantum Materials Database"}, "values": {"gap_slope_with_pressure_meV_per_GPa": 51.4, "gap_slope_with_log_volume_eV": -1.54, "least_direct_gap_slope_with_log_volume_eV": -1.61, "hydrostatic_bulk_modulus_GPa": 29.9}, "ground_state": {"method": "r²SCAN", "program": "dft", "energy_above_hull_meV_per_atom": 13, "band_gap_eV": 0.86, "band_gap_with_spin_orbit_eV": 0.79, "magnetic_order": "none"}, "notes_on_the_results": {"notes": ["With 2% less and more volume (steps of 0.02 in ln V), and the shape and atoms relaxed, the pressure changes by +0.70 and −0.50 GPa, which is a bulk modulus of 29.9 GPa. Each 1% of volume changes a by 1.06%, b by 0.06% and c by −0.12%.", "The r²SCAN gap changes by +35 meV when squeezed and by −26 meV when stretched, so dE/d ln V is −1.54 eV and dE/dP is 51.4 meV per GPa.", "The least direct gap changes by +36 meV when squeezed and by −28 meV when stretched, so its dE/d ln V is −1.61 eV and its dE/dP is 53.7 meV per GPa.", "The remaining notes are on the crystal's structure and ground state.", "The crystal's relaxation moved far from the starting structure.", "The ground state's band edges weren't searched for again with spin–orbit coupling, so its gap with that may be too wide."]}, "run_times": {"this_property": ["r²SCAN relaxation in a fixed cell, 6 runs (24 atoms, 72 k-points): from 32 s (5 steps) to 79 s (7 steps) on 16 vCPUs, summing to 5.2 min.", "r²SCAN single point with band energies, 3 runs (24 atoms, 48 k-points): from 23 s (bands at 31 k-points) to 34 s (bands at 28 k-points) on 16 vCPUs, summing to 87 s.", "Together these used 1.8 vCPU-hours."]}}